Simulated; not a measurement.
{"formula": "AlIrCl6", "space_group": "C2", "property": "Mössbauer parameters", "of": {"nucleus": "193Ir"}, "method": {"name": "r²SCAN+rVV10", "program": "dft", "known_error": "These runs use's own PAW data, which differ from the ground state's."}, "notes": ["Spin–orbit coupling is left out, which can move the gradients at and beside Ir. In our tests it moved some heavy elements' by next to nothing, and Bi's in Bi₂Se₃ by over half.", "The remaining notes are on the crystal's structure and ground state.", "In our tests on compounds of Rh, Ir, Pd, Pt or Au with oxygen or a halogen, the gap in r²SCAN+rVV10 was typically 30 to 50% narrower than HSE06's, which may itself be too wide."], "structure": {"cell": {"a": 5.955, "b": 10.309, "c": 6.052, "beta": 108.43}, "sites": [["Al", "2a", 0, 0, 0], ["Ir", "2a", 0, 0.3332, 0], ["Cl", "4c", 0.2205, 0.1652, 0.2309], ["Cl", "4c", 0.2485, 0.9913, 0.7712], ["Cl", "4c", 0.2476, 0.8436, 0.2292]], "relaxed_in": "r²SCAN+rVV10", "starting_structure": "a calculated one from the Open Quantum Materials Database"}, "values": {"sites": {"Ir": {"isomer_shift_mm_per_s": -1.94, "quadrupole_splitting_mm_per_s": 0.06, "Vzz_1e21_V_per_m2": 0.34, "asymmetry": 0.8, "Vzz_axis": "at 53° to its shortest bond (to Cl)"}}}, "ground_state": {"method": "r²SCAN+rVV10", "program": "dft", "energy_above_hull_meV_per_atom": 0, "magnetic_order": "none"}, "notes_on_the_results": {"notes": ["The parameters are for atoms at rest. Velocities are for the γ ray of 73 keV. The splitting has the sign of eQVzz, for the ground level's tabulated quadrupole moment Q of +751 mb (Stone, IAEA, INDC(NDS)-0833, 2021).", "By Löwdin's projections in the DFT code, Ir's d orbitals hold 7.68 electrons, and dxy + dx²−y² − (dxz + dyz)/2 − dz² is −0.02, with z along the axis of Vzz. These counts move charge from anions to cations, so they compare only between sites with like neighbours, and to about 0.03 electron. A positive imbalance makes Vzz more positive, but uneven p orbitals, which aren't counted, often outweigh it.", "The isomer shift is against Ir metal, from the density at the nucleus by a straight line that is fitted to the measured shifts of 7 sites. So few sites make the known error itself unsure, and five of them are complex ions, which we calculated in salts of our own choice."]}, "run_times": {"this_property": ["r²SCAN+rVV10 single point with electric field gradients (8 atoms, 240 k-points): 30 s on 4 vCPUs (Intel Xeon).", "r²SCAN+rVV10 single point (8 atoms, 240 k-points): 44 s on 4 vCPUs (Intel Xeon).", "Together these used 4.9 vCPU-minutes."]}}